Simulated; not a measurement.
{"formula": "SrLaTa2O3N3", "space_group": "P1", "property": "relaxed structure and formation energy", "method": {"name": "r²SCAN", "program": "dft", "known_error": "On compounds other than oxides and halides in our tests, it missed measured formation enthalpies by 0.06 eV per atom and volumes by 1.6% on average. Its competing phases and elements may have used any of our builds. Put on one zero, their energies agreed within 0.13 meV per atom in nine of ten, but about one magnetic run in fifty ended in another state."}, "notes": ["A learned potential took the relaxation's first steps, and DFT finished it. No distortion of lower symmetry was looked for, except any that an order of spins or orbitals brings, so the crystal may be unstable against one.", "The values with spin–orbit coupling rest on a further run, with no atom moved. All the others leave it out.", "The hull is built from a list of measured and predicted phases of these elements, in the same method. Most of those were relaxed by a learned potential and then loosely by DFT, which in a few left the potential's cell as it was.", "In our tests the cohesive energies of 22 transition metals missed by 0.4 eV per atom on average, and a compound carries its elements' errors in proportion.", "A label such as Sr1 counts that element's sites, in the structure's order.", "Our list of phases has no other structure of this formula, so none was compared.", "The gap in r²SCAN is typically 20 to 30% too narrow, by our tests."], "structure": {"cell": {"a": 5.646, "b": 5.652, "c": 8.292, "alpha": 89.95, "beta": 89.92, "gamma": 89.09}, "sites": [["Sr", "1a", 0, 0, 0], ["Sr", "1a", 0.5019, 0.5237, 0.4972], ["La", "1a", 0.505, 0.4974, 0.9989], ["La", "1a", 1.0023, 0.0331, 0.5009], ["Ta", "1a", 0.0063, 0.5191, 0.755], ["Ta", "1a", 0.4925, 0, 0.7563], ["Ta", "1a", 0.505, 0.0224, 0.2557], ["Ta", "1a", 0.9945, 0.5061, 0.2555], ["O", "1a", 0.1999, 0.2154, 0.7583], ["O", "1a", 0.214, 0.2238, 0.2126], ["O", "1a", 0.2932, 0.7127, 0.2142], ["O", "1a", 0.7055, 0.2941, 0.7195], ["O", "1a", 0.786, 0.8013, 0.7069], ["O", "1a", 0.7949, 0.8043, 0.2647], ["N", "1a", 0.0307, 0.4905, 0.4858], ["N", "1a", 0.2871, 0.7149, 0.7561], ["N", "1a", 0.4413, 0.0126, 0.4845], ["N", "1a", 0.53, 0.0046, 0.9855], ["N", "1a", 0.7158, 0.2934, 0.2516], ["N", "1a", 0.9438, 0.5239, 0.985]], "relaxed_in": "r²SCAN", "before_relaxation": {"source": "a calculated one from the Materials Project", "space_group": "P1", "cell": {"a": 5.724, "b": 5.733, "c": 8.232, "alpha": 89.98, "beta": 89.95, "gamma": 88.9}, "sites": [["Sr", "1a", 0, 0, 0], ["Sr", "1a", 0.4971, 0.5303, 0.4951], ["La", "1a", 0.4999, 0.4943, 0.9964], ["La", "1a", 0.9945, 0.0441, 0.5011], ["Ta", "1a", 0.0035, 0.5251, 0.7522], ["Ta", "1a", 0.4907, 0.0043, 0.7544], ["Ta", "1a", 0.5018, 0.0241, 0.2547], ["Ta", "1a", 0.9901, 0.5083, 0.2518], ["O", "1a", 0.2137, 0.2377, 0.772], ["O", "1a", 0.2235, 0.2398, 0.2043], ["O", "1a", 0.2816, 0.7247, 0.2072], ["O", "1a", 0.7152, 0.2878, 0.713], ["O", "1a", 0.7709, 0.7955, 0.6988], ["O", "1a", 0.7779, 0.795, 0.2784], ["N", "1a", 0.0394, 0.4871, 0.4874], ["N", "1a", 0.2704, 0.7335, 0.7619], ["N", "1a", 0.4207, 0.0205, 0.4865], ["N", "1a", 0.5392, 0.0084, 0.9873], ["N", "1a", 0.7257, 0.2826, 0.258], ["N", "1a", 0.9228, 0.5326, 0.987]]}}, "values": {"formation_energy_eV_per_atom": -2.42, "energy_above_hull_meV_per_atom": 44, "cohesive_energy_eV_per_atom": 6.87, "band_gap_eV": 1.42, "gap_is_direct": false, "least_direct_gap_eV": 1.43, "density_g_per_cm3": 8.52, "volume_Å3_per_atom": 13.23, "magnetic_order": "none", "formation_energy_with_spin_orbit_eV_per_atom": -2.417, "band_gap_with_spin_orbit_eV": 1.37, "least_direct_gap_with_spin_orbit_eV": 1.39, "dimensions_of_bonding": 3, "is_polar": true, "nearest_neighbours_Å": {"Ta–N": 1.91, "Ta–O": 2.01, "La–O": 2.46, "La–N": 2.48, "Sr–O": 2.49}, "neighbours": {"Sr1": "5 O at 2.49 to 2.95 Å and 6 N at 2.66 to 3.10 Å [1 more O at 3.29 Å]", "Sr2": "4 O (1 at 2.52 and 3 at 2.83 to 3.01 Å) and 6 N at 2.67 to 2.99 Å [2 more O at 3.27 to 3.35 Å]", "La1": "4 O (1 at 2.46 and 3 at 2.82 to 3.10 Å) and 6 N at 2.49 to 3.17 Å [1 more O at 3.26 Å]", "La2": "6 N (2 at 2.48 to 2.60 and 4 at 3.00 to 3.19 Å) and 5 O at 2.48 to 2.89 Å [1 more O at 3.40 Å]", "Ta1, Ta2, Ta3 and Ta4": "3 N (2 at 1.91 to 2.00 and 1 at 2.24 to 2.27 Å) and 3 O at 2.01 to 2.16 Å [TaN₃O₃ octahedron, uneven bonds, angles 81 to 99°]", "O1": "2 Ta at 2.02 and 2.04 Å (159° apart), 1 Sr at 2.61 Å and 2 La at 2.63 and 3.10 Å", "O2 and O4": "2 Ta at 2.02 to 2.16 Å (153 to 157° apart), 1 Sr at 2.49 to 2.52 Å and 2 La at 2.82 to 2.89 Å", "O3, O5 and O6": "2 Ta at 2.01 to 2.16 Å (151 to 160° apart), 1 La at 2.46 to 2.63 Å and 2 Sr at 2.72 to 3.01 Å", "N1, N3 and N6": "2 Ta (1 at 1.92 to 1.94 and 1 at 2.24 to 2.27 Å), 2 La (1 at 2.48 to 2.60 and 1 at 3.07 to 3.17 Å) and 2 Sr at 2.67 to 2.99 Å", "N2": "2 Ta at 1.95 and 2.00 Å (161° apart), 1 La at 2.65 Å and 2 Sr at 2.68 and 3.04 Å", "N4": "2 Ta at 1.91 and 2.25 Å (170° apart), 2 Sr at 2.66 and 3.00 Å and 2 La at 2.79 and 2.87 Å", "N5": "2 Ta at 1.95 and 2.00 Å (165° apart), 2 La at 2.66 and 3.00 Å and 2 Sr at 2.69 and 3.10 Å"}, "shortest_distances_of_other_pairs_Å": {"La–Ta": 3.36, "Sr–Ta": 3.39, "Ta–Ta": 3.89, "Sr–La": 3.93}, "lowest_mixture_of_other_formulas": [{"formula": "LaTaON2", "space_group": "P1", "share_of_atoms": 0.5, "formation_energy_eV_per_atom": -2.25, "structure_is_from": "OQMD"}, {"formula": "SrTaO2N", "space_group": "Pmc2_1", "share_of_atoms": 0.5, "formation_energy_eV_per_atom": -2.678, "structure_is_from": "the Materials Project"}], "energy_above_that_mixture_meV_per_atom": 44}, "notes_on_the_results": {"notes": ["Through its 5 O and 6 N, Sr1 shares faces with 5 La and 6 Ta, edges with 1 La and 2 Ta, and corners with 9 Sr. Through its 4 O and 6 N, Sr2 shares faces with 3 La and 4 Ta, edges with 3 La and 4 Ta, and corners with 9 Sr. Through its 4 O and 6 N, La1 shares faces with 3 Sr and 4 Ta, edges with 3 Sr and 4 Ta, and corners with 9 La. Through its 5 O and 6 N, La2 shares faces with 5 Sr and 6 Ta, edges with 1 Sr and 2 Ta, and corners with 9 La. Through their 3 O and 3 N, Ta1 and Ta2 each share faces with 2 Sr and 3 La, edges with 2 Sr and 1 La, and corners with 6 Ta (Ta–N/O–Ta 151 to 170°). Through their 3 O and 3 N, Ta3 and Ta4 each share faces with 3 Sr and 2 La, edges with 1 Sr and 2 La, and corners with 6 Ta (Ta–N/O–Ta 152 to 170°).", "The formation energy is relative to fcc Sr (ferromagnetic in r²SCAN, unlike the real metal; the moments lower that metal by about 8 meV per Sr atom), double hcp La, bcc Ta, O₂ molecules and N₂ molecules.", "No moments survive from a start with parallel spins.", "The band gap is indirect, from a point near k = (0.13, −0.12, 0.01) to Γ. At their nearest, the two edges' k-points lie 0.20 Å⁻¹ apart. The least direct gap lies at Γ. Here k is in the reciprocal axes of the conventional cell."]}, "run_times": {"relaxation_and_ground_state": ["The learned potential PET-MAD, first guess at the structure, which DFT may not use (20 atoms): 14 s on 4 vCPUs (Intel Xeon).", "r²SCAN single point, 2 runs (20 atoms): 16 s (36 k-points, spin-polarised) and 27 s (150 k-points) on 16 vCPUs (AMD EPYC).", "r²SCAN single point (20 atoms, 24 k-points): 16 s on 4 vCPUs (AMD EPYC).", "r²SCAN relaxation (20 atoms, 36 k-points, 7 steps): 16 s on 16 vCPUs (AMD EPYC).", "r²SCAN single point with band energies, 2 runs (20 atoms, 36 k-points): 11 s (bands at 22 k-points) and 27 s (bands at 131 k-points) on 16 vCPUs (AMD EPYC).", "r²SCAN+SOC single point with band energies (20 atoms, 24 k-points, bands at 13 k-points): 28 s on 16 vCPUs (AMD EPYC).", "Together these used 35 vCPU-minutes."]}}